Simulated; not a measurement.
{"formula": "InSnF3", "space_group": "Cmcm", "property": "one free layer's structure and bands, and the energy to peel it off the crystal", "method": {"name": "r²SCAN+rVV10, with HSE06 for the gap that is marked so", "program": "dft", "known_error": "In our tests its exfoliation energies lay within the wide scatter of measurements for three crystals and 35% under the one measurement for a fourth, the gaps of 11 monolayers were on average a fifth narrower than tunnelling spectra give on a substrate (which itself narrows them), and the ionisation energies of three dichalcogenides were within 0.15 eV of the usual values on a substrate, so that with the narrow gaps their affinities came out 0.4 to 0.6 eV too large, while wide-gap BN's ionisation energy was 1.5 eV too small. Those tests were all without HSE06."}, "notes": ["The layer's other figures leave out spin–orbit coupling.", "The layer was relaxed with about 14 Å of vacuum between its images, keeping its symmetry, and wasn't tested for distortions or unstable vibrations. Its cell is converged to about 0.3% by its stress, with any steps made between relaxations in fixed cells.", "The space group and the ground state are the bulk crystal's, as are the sizes of the errors in the later notes, though their warnings about the method hold for the layer too.", "The remaining notes are on the crystal's structure and ground state.", "The gap of a halide in r²SCAN+rVV10 is typically 25 to 35% too narrow, by our tests."], "caution": "Some of these results are doubtful; see the notes after them.", "structure": {"free_layer": {"layer_group_in_its_standard_setting": "pmmn", "cell": {"a": 4.314, "b": 6.119, "gamma": 90.0}, "columns": ["element", "x", "y", "height_Å"], "atoms": [["In", 0.75, 0.25, -1.167], ["In", 0.25, 0.75, 1.167], ["Sn", 0.25, 0.75, -2.468], ["Sn", 0.75, 0.25, 2.468], ["F", 0.75, 0.75, -1.9], ["F", 0.25, 0.5295, -0.902], ["F", 0.25, 0.9705, -0.902], ["F", 0.75, 0.0295, 0.902], ["F", 0.75, 0.4705, 0.902], ["F", 0.25, 0.25, 1.9]], "relaxed_in": "r²SCAN+rVV10"}, "bulk_crystal": {"cell": {"a": 4.329, "b": 14.129, "c": 6.049}, "sites": [["In", "4c", 0, 0.1669, 0.25], ["Sn", "4c", 0, 0.4262, 0.25], ["F", "4c", 0, 0.8889, 0.25], ["F", "8f", 0, 0.315, 0.0282]], "relaxed_in": "r²SCAN+rVV10", "starting_structure": "a calculated one from the Alexandria database"}}, "values": {"exfoliation_energy_meV_per_Å2": 18.6, "exfoliation_energy_meV_per_atom": 49, "layer_band_gap_eV": 3.21, "layer_gap_is_direct": true, "layer_valence_top_at": "S", "layer_conduction_bottom_at": "S", "layer_band_gap_hse06_eV": 3.74, "layer_band_gap_with_spin_orbit_eV": 3.2, "layer_ionisation_energy_eV": 5.46, "layer_electron_affinity_eV": 2.25, "layer_magnetic_order": "none", "layer_thickness_between_outermost_nuclei_Å": 4.94, "layer_strain_when_freed_percent": {"least": -0.4, "greatest": 1.2}, "layer_spacing_in_the_crystal_Å": 7.06, "shortest_contact_between_layers_Å": 3.67}, "ground_state": {"method": "r²SCAN+rVV10", "program": "dft", "energy_above_hull_meV_per_atom": 106, "magnetic_order": "none"}, "notes_on_the_results": {"notes": ["Where the edges lie is less sure than the gap, since other valleys may come close.", "In HSE06, by the DFT code, at the same positions and without spin–orbit coupling, the layer's gap is 3.74 eV, direct or nearly so. The crystal's gap in HSE06 is 2.30 eV.", "In the DFT code's r²SCAN+rVV10, the layer's gap is 3.20 eV with spin–orbit coupling and 3.21 eV without.", "The shortest contact between the crystal's layers is Sn–Sn, which may be partly a chemical bond, unlike those in the van der Waals crystals of our tests."]}, "run_times": {"this_property": ["r²SCAN+rVV10 single point, 11 runs (10 atoms): from 9 s (18 k-points, cell with vacuum) to 15 s (96 k-points) on 4 vCPUs (AMD EPYC), summing to 2.3 min.", "r²SCAN+rVV10 relaxation in a fixed cell, 4 runs (10 atoms, 24 k-points, cell with vacuum): from 18 s (4 steps) to 20 s (5 steps) on 4 vCPUs (AMD EPYC), summing to 77 s.", "r²SCAN+rVV10 single point with band energies, 3 runs (10 atoms): from 8 s (24 k-points, bands at 26 k-points, cell with vacuum) to 9 s (24 k-points, bands at 47 k-points, cell with vacuum) on 16 vCPUs (AMD EPYC), summing to 25 s.", "r²SCAN+rVV10 single point with band energies, 9 runs (10 atoms): from 11 s (18 k-points, bands at 7 k-points) to 21 s (18 k-points, bands at 26 k-points) on 4 vCPUs (AMD EPYC), summing to 2.5 min.", "HSE06 single point with band energies, 2 runs (10 atoms, bands at 3 k-points): 16 s (15 k-points, cell with vacuum) and 17 s (48 k-points) on 16 vCPUs (AMD EPYC).", "r²SCAN+rVV10+SOC single point with band energies (10 atoms, 18 k-points, bands at 11 k-points, cell with vacuum): 12 s on 16 vCPUs (AMD EPYC).", "Together these used 43 vCPU-minutes."]}}